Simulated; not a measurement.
{"formula": "CsNaHg2F8", "space_group": "P-1", "property": "effective masses", "method": {"name": "r²SCAN without spin–orbit coupling or phonons, as the bare bands' conductivity masses, averaged over each edge's carriers at 300 K", "program": "The DFT code and BoltzTraP2 26.3.1"}, "notes": ["A carrier's mass is the harmonic mean over directions.", "The distance to the next band is the least at one k-point, among the states within 0.1 eV of the edge.", "Spin–orbit coupling on its heavy atoms can change the masses markedly.", "The moments are held in their order, which a real crystal may have lost at 300 K. Another order, even of nearly the same energy, can halve or double a heavy mass.", "Values are capped at 50 mₑ. A heavier mass is only rough, and the interpolation's noise can make it far too light.", "Coordinates of k are in the reciprocal axes of the conventional cell.", "The remaining notes are on the crystal's structure and ground state.", "r²SCAN can choose the wrong magnetic order, or give one to a crystal that really has none."], "caution": "Some of these results are doubtful; see the notes after them.", "values": {"electron_mass_mₑ": 14, "electron_masses_by_direction_mₑ": {"at 2° from [110]": 4.9, "at 18° from [1−10]": "over 50", "at 3° from c": "over 50"}, "electron_density_of_states_mass_mₑ": 17, "effective_density_of_conduction_states_at_300_K_per_cm3": 1.8e+21, "conduction_bottom_at": "near k = (0.19, −0.19, 0.31)", "distance_to_the_next_conduction_band_of_its_spin_eV": 2.97, "hole_mass_mₑ": 20, "hole_masses_by_direction_mₑ": {"along [110]": 7.2, "at 32° from [1−10]": "over 50", "at 11° from [101]": "over 50"}, "hole_density_of_states_mass_mₑ": 19, "effective_density_of_valence_states_at_300_K_per_cm3": 2.1e+21, "valence_top_at": "zone-boundary point k = (0.5, 0, 0)", "distance_to_the_next_valence_band_of_its_spin_eV": 0.96}, "structure": {"cell": {"a": 3.959, "b": 5.479, "c": 9.863, "alpha": 93.96, "beta": 88.46, "gamma": 96.65}, "sites": [["Cs", "1a", 0, 0, 0], ["Na", "1b", 0, 0, 0.5], ["Hg", "2i", 0.5073, 0.5187, 0.3049], ["F", "2i", 0.0663, 0.284, 0.3248], ["F", "2i", 0.0628, 0.2371, 0.7263], ["F", "2i", 0.4484, 0.7414, 0.4797], ["F", "2i", 0.4391, 0.6487, 0.8843]], "relaxed_in": "r²SCAN", "starting_structure": "a calculated one from the Alexandria database"}, "ground_state": {"method": "r²SCAN", "program": "dft", "energy_above_hull_meV_per_atom": 36, "magnetic_order": "antiferromagnetic"}, "notes_on_the_results": {"notes": ["Electrons, whose edge lies at a point near k = (0.19, −0.19, 0.31): 4.88 mₑ at 2° from [110], 100 at 18° from [1−10] and 700 at 3° from c, with a harmonic mean of 13.9. Their density-of-states mass, with all bands and valleys, is 17.4 mₑ. At the edge's own wavevector, the next band of its spin lies 3.59 eV higher. Among the states within 0.1 eV of the edge, that vertical distance falls to about 2.97 eV.", "Holes, whose edge lies at the zone-boundary point k = (0.5, 0, 0): 7.18 mₑ along [110], 93 at 32° from [1−10] and 390 at 11° from [101], with a harmonic mean of 19.7. Their density-of-states mass, with all bands and valleys, is 19.1 mₑ. At the edge's own wavevector, the next band of its spin lies 1.03 eV lower. Among the states within 0.1 eV of the edge, that vertical distance falls to about 0.96 eV.", "The gap of these bands, 0.97 eV, is well under HSE06's, 2.26, so their edges may be other states than the real ones, or have other shapes.", "The remaining notes are on the crystal's structure and ground state.", "At its size, the gap in r²SCAN is typically 20 to 40% too narrow, by our tests, and can be under half the real one."], "on_the_method": {"known_error": "We have no test on magnets or on bands as narrow as its electrons' and holes', whose masses depend strongly on the functional, and whose real carriers often hop as small polarons."}}, "run_times": {"this_property": ["r²SCAN single point with band energies, 5 runs (12 atoms, 192 k-points, spin-polarised): from 14 s (bands at 1 k-point) to 56 s (bands at 320 k-points) on 16 vCPUs, summing to 2.5 min.", "BoltzTraP2, band interpolation and Boltzmann transport (12 atoms, 4 bands, 411 irreducible k-points): 3 s on 4 vCPUs (Intel Xeon).", "Together these used 40 vCPU-minutes."]}}